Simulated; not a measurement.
{"formula": "Ba6As3O2", "space_group": "I4/mmm", "property": "relaxed structure and formation energy", "method": {"name": "r²SCAN+rVV10", "program": "dft"}, "notes": ["A learned potential took the relaxation's first steps, and DFT finished it. No distortion of lower symmetry was looked for, except any that an order of spins or orbitals brings, so the crystal may be unstable against one.", "The hull is built from a list of measured and predicted phases of these elements, in the same method. Most of those were relaxed by a learned potential and then loosely by DFT, which in a few left the potential's cell as it was.", "The states at the Fermi level are averaged over about 0.1 eV.", "A label such as Ba1 counts that element's sites, in the structure's order.", "The formation energy is relative to bcc Ba, grey As and O₂ molecules.", "Our list of phases has no other structure of this formula, so none was compared."], "structure": {"cell": {"a": 5.171, "c": 26.309}, "sites": [["Ba", "4e", 0, 0, 0.3008], ["Ba", "8g", 0, 0.5, 0.0835], ["As", "2a", 0, 0, 0], ["As", "4e", 0, 0, 0.1718], ["O", "4e", 0, 0, 0.3956]], "relaxed_in": "r²SCAN+rVV10", "before_relaxation": {"source": "a calculated one from the Alexandria database", "space_group": "I4/mmm", "cell": {"a": 5.266, "c": 26.571}, "sites": [["Ba", "4e", 0, 0, 0.3006], ["Ba", "8g", 0, 0.5, 0.0835], ["As", "2a", 0, 0, 0], ["As", "4e", 0, 0, 0.1715], ["O", "4e", 0, 0, 0.396]]}}, "values": {"formation_energy_eV_per_atom": -1.851, "energy_above_hull_meV_per_atom": 59, "cohesive_energy_eV_per_atom": 4.42, "band_gap_eV": 0.0, "states_at_fermi_level_per_eV_per_atom": 0.6, "unenhanced_sommerfeld_coefficient_mJ_per_K2_per_mol_of_atoms": 1.41, "density_g_per_cm3": 5.1, "volume_Å3_per_atom": 31.98, "magnetic_order": "none", "dimensions_of_bonding": 3, "is_polar": false, "nearest_neighbours_Å": {"Ba–O": 2.49, "Ba–As": 3.39}, "neighbours": {"Ba1": "1 O at 2.49 Å and 5 As (1 at 3.39 and 4 at 3.73 Å) [BaOAs₅ octahedron, uneven bonds, angles 79 to 101°]", "Ba2": "2 O at 2.64 Å (156° apart) and 4 As (2 at 3.39 and 2 at 3.48 Å) [BaO₂As₄ octahedron, angles 82 to 99°]", "As1": "8 Ba at 3.39 Å", "As2": "9 Ba (1 at 3.39, 4 at 3.48 and 4 at 3.73 Å)", "O": "5 Ba (1 at 2.49 and 4 at 2.64 Å)"}, "shortest_distances_of_other_pairs_Å": {"Ba–Ba": 3.66}, "lowest_mixture_of_other_formulas": [{"formula": "Ba4As2O", "space_group": "I4mm", "share_of_atoms": 0.636, "formation_energy_eV_per_atom": -1.807, "structure_is_by_analogy": true}, {"formula": "Ba3As2O", "space_group": "Pbam", "share_of_atoms": 0.273, "formation_energy_eV_per_atom": -1.846, "structure_is_by_analogy": true}, {"formula": "BaO", "space_group": "Fm-3m", "share_of_atoms": 0.091, "formation_energy_eV_per_atom": -2.831, "structure_is_from": "the Materials Project"}], "energy_above_that_mixture_meV_per_atom": 59}, "notes_on_the_results": {"notes": ["Through its 5 As and 1 O, Ba1 shares faces with 4 Ba, edges with 8 Ba, and corners with 16 Ba (Ba–As–Ba 130 to 158°). Through its 4 As and 2 O, Ba2 shares faces with 6 Ba, edges with 3 Ba, and corners with 14 Ba (Ba–O/As–Ba 115 to 180°).", "The relaxed crystal is itself among the listed phases, one from Alexandria.", "No lower state came from starting with parallel or opposed spins."], "on_the_method": {"known_error": "On compounds with a large volume per atom in our tests, it missed measured formation enthalpies by 0.06 eV per atom and volumes by 1.7% on average. Its competing phases and elements may have used any of our builds. Put on one zero, their energies agreed within 0.13 meV per atom in nine of ten, but about one magnetic run in fifty ended in another state."}}, "run_times": {"relaxation_and_ground_state": ["The learned potential PET-MAD, first guess at the structure, which DFT may not use (11 atoms): 17 s on 4 vCPUs (AMD EPYC).", "r²SCAN+rVV10 single point, 3 runs (11 atoms): from 15 s (128 k-points, light settings) to 20 s (256 k-points) on 4 vCPUs (AMD EPYC), summing to 53 s.", "r²SCAN+rVV10 single point, 7 runs (spin-polarised, light settings): from 5 s (11 atoms, 128 k-points) to 17 s (22 atoms, 64 k-points) on 16 vCPUs (AMD EPYC), summing to 85 s.", "r²SCAN+rVV10 relaxation (11 atoms, 100 k-points, 6 steps): 12 s on 16 vCPUs (AMD EPYC).", "r²SCAN+rVV10 single point with band energies (11 atoms, 128 k-points, bands at 91 k-points): 12 s on 16 vCPUs (AMD EPYC).", "Together these used 34 vCPU-minutes."]}}